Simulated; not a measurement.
{"formula": "RbKHg2Br6", "space_group": "R3", "property": "effective masses", "method": {"name": "r²SCAN+rVV10 without spin–orbit coupling or phonons, as the bare bands' conductivity masses, averaged over each edge's carriers at 300 K", "program": "The DFT code and BoltzTraP2 26.3.1"}, "notes": ["A carrier's mass is the harmonic mean over directions.", "The distance to the next band is the least at one k-point, among the states within 0.1 eV of the edge.", "Spin–orbit coupling on its heavy atoms can change the masses markedly."], "caution": "Some of these results are doubtful; see the notes after them.", "structure": {"cell": {"a": 7.833, "c": 18.321}, "sites": [["Rb", "3a", 0, 0, 0], ["K", "3a", 0, 0, 0.4871], ["Hg", "3a", 0, 0, 0.2486], ["Hg", "3a", 0, 0, 0.7503], ["Br", "9b", 0.0038, 0.5835, 0.504], ["Br", "9b", 0.0056, 0.4333, 0.0047]], "relaxed_in": "r²SCAN+rVV10", "starting_structure": "a calculated one from the Alexandria database"}, "values": {"electron_mass_mₑ": 0.35, "electron_masses_by_direction_mₑ": {"in the ab plane": 0.38, "along c": 0.29}, "electron_density_of_states_mass_mₑ": 0.34, "effective_density_of_conduction_states_at_300_K_per_cm3": 5.1e+18, "conduction_bottom_at": "Γ", "distance_to_the_next_conduction_band_eV": 4.23, "hole_mass_mₑ": 0.69, "hole_masses_by_direction_mₑ": {"in the ab plane": 0.73, "along c": 0.62}, "hole_density_of_states_mass_mₑ": 3.8, "effective_density_of_valence_states_at_300_K_per_cm3": 1.9e+20, "valence_top_at": "Γ", "distance_to_the_next_valence_band_eV": 0.0}, "ground_state": {"method": "r²SCAN+rVV10", "program": "dft", "energy_above_hull_meV_per_atom": 47, "magnetic_order": "none"}, "notes_on_the_results": {"notes": ["The gap of these bands, 0.36 eV, is well under HSE06's with spin–orbit coupling, 0.70, so a light band's mass is probably too light.", "The remaining notes are on the crystal's structure and ground state.", "The crystal's relaxation moved far from the starting structure.", "In r²SCAN+rVV10, a gap as narrow as this crystal's is often half the real one, or less."], "on_the_method": {"known_error": "These bands' gap is far from HSE06's, which our tests don't cover, and a light band's mass can then be off by a factor of two or more."}}, "run_times": {"this_property": ["r²SCAN+rVV10 single point with band energies, 6 runs (10 atoms, 4×4×4 k-mesh): from 7 s (bands at 30 k-points) to 40 s (bands at 320 k-points) on 16 vCPUs, summing to 2.8 min.", "r²SCAN+rVV10 single point with band energies (10 atoms, 4×4×4 k-mesh, bands at 1 k-point): 17 s on 4 vCPUs (Intel Xeon).", "BoltzTraP2, band interpolation and Boltzmann transport (10 atoms, 3 bands, 689 irreducible k-points): 18 s on 4 vCPUs (Intel Xeon).", "Together these used 47 vCPU-minutes."]}}